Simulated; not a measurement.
{"property": "core-level binding energies and their shifts (XPS)", "surface": "bare α-Al₂O₃(0001)", "species": "ClF3 (chlorine trifluoride), adsorbed whole. 1 of its F is bonded to 1 Al of the surface.", "structure_from": "r²SCAN+rVV10 in our DFT code relaxed it, after a search with a learned potential. It's the lowest structure found in which the adsorbate stays whole, but the search also met a lower product of a reaction. In that functional it lies at -1.26 eV from the clean slab and the free adsorbate.", "series": ["Core levels after adsorption of fluorinating gases on bare α-Al₂O₃(0001), changing the gas", "Core levels after adsorption of the compounds MF3 on bare α-Al₂O₃(0001), changing the central atom M", "Core levels after adsorption of ClF3 on bare oxides, changing the oxide", "Core levels after adsorption of ClF3 on α-Al₂O₃(0001), changing how the surface is ended"], "slab": "The slab was cut from the bulk crystal, with 4 Al–O₃–Al layers, of which the lowest is held. Its back is bare and relaxed. Here its cell has 56 Al, 84 O, Cl and 3 F in all, on 1.37 nm², which makes 0.73 of the added species per nm².", "definition": "A binding energy is the energy that takes one electron out of that atom's core shell, with the other electrons relaxed and the nuclei held, as in the main line of an X-ray photoelectron spectrum (XPS). It counts from the clean face's vacuum level, with the substrate's own lines held where they are on the clean face, as spectra are aligned in practice. A measured spectrum counts from the sample's Fermi level, and so lies several eV lower, so it's the distances between the lines here, the substrate's included, that compare with one. A shift is this line less the other, so that a positive one is a higher binding energy. Its initial-state part is the change in the depth of the shell's Kohn–Sham level without a hole, and its final-state part is the rest, which is negative where the hole is better screened. Satellites, multiplets and vibrations are left out.", "method": "Plane-wave PAW DFT in VASP 6.6.1, in r²SCAN, HSE06 and PBEsol, all on that one structure, with a cutoff of 450 eV, real-space projectors, Gaussian smearing of 0.05 eV, the Γ point, and the Coulomb kernel cut off across the vacuum. The PAW files are Al_GW, O, Cl_GW and F. Each energy is the difference of two self-consistent total energies, with and without the hole (ΔSCF). The hole is spherical and has no spin, and the rest of the core is frozen. The runs have no spin. The electron leaves the slab. Our own classical correction turns the thin slab, with a hole in every cell, into a thick solid with one hole. It treats the hole as a charge in a layered dielectric (after Komsa and Pasquarello, Phys. Rev. Lett. 110, 095505, 2013), whose permittivity is the slab's own answer to a field in r²SCAN. With a hole the bands' fillings are held, with few or no empty bands, so VASP's warnings of too few bands and of their order are expected. The energy is minimised until a step gains under 3 meV, or for at most 16 steps (twice, if those still gain over 30), in PBEsol from the ground state's orbitals, and then in each other functional from the last one's. That aims at the state which grows out of the ground state, though where the hole pulls an empty level down, electrons can drift into it. Charges are Bader's, from critic2, and count the hole's own. They're only a rough guide to a shift, since a hole makes its atom's basin swell, and the border between two atoms of one element moves easily. So a species' gain of Bader electrons overstates what the hole draws from the slab, most of all where its atom is bonded to the surface. A bond here is a distance within about 0.4 Å of the sum of two covalent radii.", "scale": "The calculation gives only differences, so each functional is made to match one measured line of each element, which no shift depends on: F 1s at 694.31 eV in HF gas (as given by Beach, 1985); Cl 2p3/2 at 207.39 eV in HCl gas (as given by Beach, 1985); Al 2p3/2 at 72.7 eV from the Fermi level in aluminium (as given by Preobrajenski et al., 2021), with HSE06 made to match r²SCAN on AlCl3 gas instead; O 1s at 539.9 eV in H2O gas (as given by Ozaki et al., 2016). ", "known_errors": "Our lab check was on OH, water and small molecules on oxides, half of them on TiO₂. r²SCAN missed 14 measured shifts between two lines of one element in one sample by 0.30 eV on average, or 11% of their mean size (HSE06 by 0.31 eV and PBEsol by 0.29 eV), and by 1.1 at most, and had the right sign in 14 of the 14 of 0.2 eV or more. It missed 4 distances between lines of unlike elements by 0.34 eV on average, or 0.16% (HSE06 by 0.26 eV and PBEsol by 0.53 eV), and by 0.5 at most. That met our own marks. It had no case like this one, with such a species on this sort of substrate, so these values' errors may be larger. The scale of Al is set in a metallic crystal, and carries over to other materials less well. On such scales r²SCAN's binding energies of gases were off from measurements by -0.1 to +0.1 eV for Sn, -1.2 to -0.3 eV for Ti, -1.1 to -0.3 eV for Cr, +0.3 to +0.4 eV for Fe and +0.2 to +0.9 eV for Co (at most 0.3%), and no other element was tested. A distance between such a line and another element's has that error too, and shifts between like compounds should be surer. On the molecules by which we chose the PAW files, r²SCAN's shifts differed on average from those of all-electron PySCF, whose whole core relaxes, by 0.03 eV for F (3%; 8 molecules; 0.01 eV in the final-state part alone), 0.09 eV for Cl (3%; 7 molecules; 0.03 eV in the final-state part alone), 0.15 eV for Al (6%; 6 molecules; 0.09 eV in the final-state part alone) and 0.03 eV for O (2%; 8 molecules; 0.05 eV in the final-state part alone). In tests on a few insulators and semiconductors, a line moved by 0.03 eV on average and 0.16 at most with the holes twice as far apart, at the same coverage (21 holes, in PBEsol); by 0.03 eV on average and 0.10 at most with a thicker slab (9 holes, in PBEsol); by 0.01 eV on average and 0.08 at most with a finer k-mesh (15 holes, in PBEsol); by 0.03 eV on average and 0.13 at most with a cutoff of 600 eV and exact projectors (9 holes, in r²SCAN). Between our thin slabs of one compound, the distance of the substrate's own lines from each other varies by up to about 0.4 eV (0.7 in SrTiO₃). No shift of a surface species from a free molecule was checked against measurements, and such a one also has the error of the face's vacuum level. The lines are for this coverage, and include the field of the species in the other cells. In three PBEsol tests outside metals, a quarter of the coverage moved a line by 0.14 to 0.37 eV, or 14 to 27% of the species' change to the vacuum level. A line also depends on its structure: bonds 0.02 Å shorter moved one molecule's Hf 4f by 0.22 eV.", "substrate": {"about": "Its own lines are of a hole on one atom near the clean slab's middle, which is only 3 Å under its outermost atoms, moved by their initial-state shifts to the mean of that element's atoms there.", "binding_energy_eV": {"Al 2p3/2": {"r²SCAN": 78.69, "HSE06": 78.57, "PBEsol": 78.47}, "O 1s": {"r²SCAN": 535.34, "HSE06": 535.24, "PBEsol": 535.46}}, "electronic_permittivity_in_the_slab's_middle_in_r²SCAN": 3.3, "change_of_the_vacuum_level_from_the_clean_face's_in_r²SCAN_eV": -0.35}, "lines": [{"line": "F 1s", "atom": "F1", "which_is": "F in ClF3, bonded to Cl, and to Al of the surface", "atoms_like_it_with_itself": 1, "bond_lengths_ang": {"Cl": [1.94], "surface Al": [1.83]}, "height_over_the_clean_face's_outermost_heavy_atom_ang": 2.1, "rerun": "So r²SCAN and HSE06 were run again from r²SCAN's own ground state, which stops sooner, with less of that transfer, and those are the values here. Where a transfer is real, the first value may be the better one. PBEsol's correction for the images takes the new dipole too. At first r²SCAN gave 691.05 eV.", "doubt": "Its energy was slow to settle, probably as electrons drifted into a level that the hole pulls down. So every functional's value may include some or all of that transfer, and a measured line may be split, or lie higher. ", "binding_energy_eV": {"r²SCAN": 691.33, "HSE06": 691.45, "PBEsol": 691.23}, "shifts": [{"from": "free ClF3's F bonded to Cl (the one at 692.36 eV in r²SCAN, 1.71 Å from its heavy neighbour)", "eV": {"r²SCAN": -1.02, "HSE06": -0.78, "PBEsol": -1.21}, "initial-state_part_in_r²SCAN_eV": 0.59, "final-state_part_in_r²SCAN_eV": -1.61}], "in_r²SCAN": {"bader_charge_without_and_with_the_hole_e": [-0.65, 0.0], "species'_gain_of_bader_electrons_with_the_hole": 0.46, "correction_for_the_hole's_images_already_included_eV": 2.22}}, {"line": "Cl 2p3/2", "atom": "Cl2", "which_is": "Cl in ClF3, bonded to 3 F", "atoms_like_it_with_itself": 1, "bond_lengths_ang": {"F": [1.59, 1.65, 1.94]}, "height_over_the_clean_face's_outermost_heavy_atom_ang": 2.5, "binding_energy_eV": {"r²SCAN": null, "HSE06": null, "PBEsol": null}}, {"line": "F 1s", "atom": "F3", "which_is": "F in ClF3, bonded to Cl", "atoms_like_it_with_itself": 1, "bond_lengths_ang": {"Cl": [1.65]}, "height_over_the_clean_face's_outermost_heavy_atom_ang": 2.8, "binding_energy_eV": {"r²SCAN": null, "HSE06": null, "PBEsol": null}}, {"line": "F 1s", "atom": "F4", "which_is": "F in ClF3, bonded to Cl", "atoms_like_it_with_itself": 1, "bond_lengths_ang": {"Cl": [1.59]}, "height_over_the_clean_face's_outermost_heavy_atom_ang": 2.4, "binding_energy_eV": {"r²SCAN": null, "HSE06": null, "PBEsol": null}}, {"line": "Al 2p3/2", "atom": "Al5", "which_is": "surface Al bonded to 3 O, and to F of the species", "atoms_like_it_with_itself": 1, "bond_lengths_ang": {"O": [1.71, 1.71, 1.73], "species F": [1.83]}, "height_over_the_clean_face's_outermost_heavy_atom_ang": 0.3, "binding_energy_eV": {"r²SCAN": 78.7, "HSE06": 78.66, "PBEsol": 78.59}, "shifts": [{"from": "the substrate's own line", "eV": {"r²SCAN": 0.01, "HSE06": 0.09, "PBEsol": 0.11}, "initial-state_part_in_r²SCAN_eV": -0.41, "final-state_part_in_r²SCAN_eV": 0.42}], "in_r²SCAN": {"bader_charge_without_and_with_the_hole_e": [2.48, 2.99], "correction_for_the_hole's_images_already_included_eV": 2.18}}], "agreement_of_the_functionals": {"shifts_whose_sign_they_agree_on": 1, "shifts_whose_sign_they_disagree_on": 0, "other_shifts_within_0.1_eV_of_zero_in_one_or_more": 1, "their_mean_span": "0.26 eV, or 51% of the shifts' mean size"}, "clean_face's_top_atoms'_binding_energies_in_r²SCAN_eV": ["Al bonded to 3 O, 0.0 Å deep: 79.04", "Al bonded to 6 O, 1.0 Å deep: 78.19", "Al bonded to 6 O, 1.3 Å deep: 78.65"], "structure": {"about": "In Å, with z along the outward normal. The atoms with lines are numbered, and the rest of the species and the slab's nearest atoms follow.", "cell_ang": [[12.576, 0.0, 0.0], [-6.288, 10.891, 0.0], [0.0, 0.0, 20.0]], "atoms": ["F1 0.00 0.00 0.00", "Cl2 -0.65 1.79 0.38", "F3 -1.12 3.34 0.73", "F4 0.89 2.22 0.31", "Al5 0.19 -0.25 -1.80", "O 1.73 -0.82 -2.26", "O -1.09 -1.29 -2.28", "O -0.07 1.38 -2.30", "Al -0.70 -2.81 -3.12", "Al 2.86 0.28 -3.11", "O 0.86 3.83 -2.25", "Al -1.59 1.82 -3.13", "O 2.48 1.81 -2.24", "O 0.41 -1.87 -4.42", "O -2.71 0.74 -2.22", "O 0.81 -3.24 -2.25", "O -1.33 0.40 -4.42", "O 1.50 0.77 -4.42", "O -1.99 3.34 -2.25", "Al 1.97 -2.29 -3.39", "Al -2.48 -0.76 -3.39", "Al 1.09 2.34 -3.41", "Al -0.71 4.45 -2.23", "Al 0.19 -0.24 -5.27"]}, "run_times": ["the ground state of a slab in VASP, in PBEsol and then r²SCAN and then HSE06, with its answer to a field (144 atoms): 1,437 s on 16 vCPUs (Intel Xeon).", "a core hole of a slab in VASP, in PBEsol and then r²SCAN and then HSE06, 5 runs (144 atoms): 1,159 to 1,795 s each on 16 vCPUs (AMD EPYC, Intel Xeon).", "a core hole of a slab in VASP, in r²SCAN and then HSE06 (144 atoms): 1,459 s on 16 vCPUs (AMD EPYC)."]}